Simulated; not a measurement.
{"formula": "C5H3BrOS", "space_group": "P2_1/c", "property": "refractive index and optical absorption", "method": {"name": "r²SCAN+rVV10 by independent particles, moved to HSE06's gap, without excitons, local fields, phonons or spin–orbit coupling", "program": "dft", "known_error": "In our tests on three crystals of molecules or rare-gas atoms the refractive index was 6 to 9% too high, partly because their relaxed cells are denser than the measured ones."}, "notes": ["Local fields, which are strong in a molecule or a molecular ion, would lower the index most along its bonds, and can halve the birefringence, though they hardly changed a carbonate's.", "The onsets rest on HSE06's gap, which is too narrow in such crystals, and leave out excitons, which lower a real edge and so take back much of that error, or reverse it. In our two tests, that gap lay 0.3 and 0.4 eV above the measured edge of absorption.", "Coordinates of k are in the reciprocal axes of the conventional cell.", "The remaining notes are on the crystal's structure and ground state.", "In a crystal of molecules, the gap in r²SCAN+rVV10 was typically 35 to 45% narrower than by G₀W₀ in our tests."], "values": {"refractive_index_at_long_wavelengths": 1.92, "electronic_permittivity": 3.67, "refractive_index_at_589_nm": 2.0, "refractive_index_at_589_nm_by_polarisation": {"at 28° from a": 1.76, "at 28° from c": 2.03, "along b": 2.18}, "birefringence_at_long_wavelengths": 0.365, "birefringence_at_589_nm": 0.422, "abbe_number": 14, "onset_of_direct_absorption_at_1_per_μm_eV": 3.64, "onset_above_band_gap_eV": 0.18, "onset_of_direct_absorption_at_10_per_μm_eV": 3.67, "direct_absorption_at_589_nm_per_μm": 0, "efficiency_of_an_ideal_solar_cell_0.5_μm_thick_by_direct_absorption_percent": 0.7}, "structure": {"cell": {"a": 4.058, "b": 8.447, "c": 16.957, "beta": 90.17}, "sites": [["C", "4e", 0.0159, 0.1795, 0.3908], ["C", "4e", 0.0892, 0.6782, 0.5779], ["C", "4e", 0.2167, 0.0633, 0.4302], ["C", "4e", 0.2662, 0.5893, 0.6337], ["C", "4e", 0.2968, 0.6628, 0.7058], ["H", "4e", 0.0368, 0.6417, 0.5181], ["H", "4e", 0.2871, 0.0953, 0.4913], ["H", "4e", 0.4163, 0.6196, 0.7586], ["O", "4e", 0.3094, 0.5608, 0.9002], ["S", "4e", 0.108, 0.6571, 0.206], ["Br", "4e", 0.4374, 0.1135, 0.1123]], "relaxed_in": "r²SCAN+rVV10", "starting_structure": "a measured one from the Crystallography Open Database"}, "ground_state": {"method": "r²SCAN+rVV10", "program": "dft", "energy_above_hull_meV_per_atom": 317, "magnetic_order": "none"}, "notes_on_the_results": {"notes": ["Every transition is moved up by 0.77 eV, which makes the least direct gap 3.64 eV, as in HSE06. The band gap in HSE06 is 3.45 eV, and without phonons nothing is absorbed between the two.", "The transition across r²SCAN+rVV10's least direct gap, at a point near k = (0.5, 0.33, 0), is weak: its Kane energy 2|p|²/m is 0.61 eV, as a mean over polarisations. Several states lie at each end, and the Kane energy is summed over those at one end. The first transition at that point whose mean Kane energy is 1 eV or more lies 0.29 eV higher. But absorption is strong just above that gap, so the transition across the least direct gap doesn't describe the edge.", "The polarisations' onsets lie close together: their spread, from where one reaches 1 per μm to where all do, is 0.03 eV.", "Up to 11 eV, the mean ε₂, smoothed by 0.1 eV, has 7 peaks, of which the lowest in energy and the most prominent are 3.2 at 3.9 eV, 4.4 at 4.6 eV, 4.2 at 6.3 eV and 4.4 at 9.8 eV."]}, "run_times": {"this_property": ["HSE06 single point with band energies (44 atoms, 24 k-points, bands at 6 k-points): 55 s on 32 vCPUs (Intel Xeon).", "r²SCAN+rVV10 single point with independent-particle optics (44 atoms, 36 k-points, 18-point k-mesh for the optics, 211 bands, k·p interpolation between the k-points): 15 s on 16 vCPUs (AMD EPYC).", "r²SCAN+rVV10 single point with independent-particle optics (44 atoms, 36 k-points, 1 k-point for the optics, 68 empty bands): 44 s on 16 vCPUs (Intel Xeon).", "Together these used 45 vCPU-minutes."]}}